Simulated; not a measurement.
{"formula": "Tb3FeAlS7", "space_group": "P6_3", "property": "band gap and magnetic moments under pressure", "method": {"name": "r²SCAN, from cells of slightly less and more volume with the shape and atoms relaxed, at 0 K", "program": "our DFT code", "known_error": "In our tests of r²SCAN on nine mostly stiff crystals without moments, the gap's dE/d ln V was on average 1.0 eV from the measured one and its dE/dP 7 meV per GPa, though a soft crystal's error per GPa can be many times that, and those tests say nothing of a magnet's slopes; none of those tests used our PAW files with 4f in the core."}, "notes": ["With 4f held in the core, the band edges are those of the other electrons, and the real crystal may have a 4f level between them.", "The remaining notes are on the crystal's structure and ground state.", "Tb is calculated as trivalent, with its 4f electrons held in the core, so their moment and levels are left out. Its PAW file is pslibrary's, regenerated with an added f projector that was set by agreement with VASP.", "r²SCAN can choose the wrong magnetic order, or give one to a crystal that really has none."], "caution": "Some of these results are doubtful; see the notes after them.", "values": {"gap_slope_with_pressure_meV_per_GPa": -17.0, "gap_slope_with_log_volume_eV": 1.15, "least_direct_gap_slope_with_log_volume_eV": 0.37, "log_moment_slope_with_log_volume": 0.16, "hydrostatic_bulk_modulus_GPa": 67.9}, "structure": {"cell": {"a": 9.633, "c": 6.147}, "sites": [["Tb", "6c", 0.1542, 0.3776, 0], ["Fe", "2a", 0, 0, 0.1731], ["Al", "2b", "1/3", "2/3", 0.5761], ["S", "2b", "1/3", "2/3", 0.2133], ["S", "6c", 0.1018, 0.2374, 0.4138], ["S", "6c", 0.0914, 0.5698, 0.7296]], "relaxed_in": "r²SCAN", "starting_structure": "a calculated one from the Materials Project"}, "ground_state": {"method": "r²SCAN", "program": "our DFT code", "energy_above_hull_meV_per_atom": 13, "band_gap_eV": 0.71, "magnetic_order_without_4f_moments": "antiferromagnetic", "kind_of_order_is_decided_in_this_method": false}, "notes_on_the_results": {"notes": ["With 2% less and more volume (steps of 0.02 in ln V), and the shape and atoms relaxed, in the same magnetic order, the pressure changes by +1.42 and −1.29 GPa, which is a bulk modulus of 67.9 GPa. Each 1% of volume changes a by 0.34% and c by 0.33%.", "The r²SCAN gap changes by −24 meV when squeezed and by +22 meV when stretched, so dE/d ln V is 1.15 eV and dE/dP is −17.0 meV per GPa.", "The least direct gap changes by −8 meV when squeezed and by +7 meV when stretched, so its dE/d ln V is 0.37 eV and its dE/dP is −5.5 meV per GPa.", "The integral of the spin density's size, which is 0.31 μB per atom, changes by −0.32% when squeezed and by +0.30% when stretched, so d ln m/d ln V is 0.16.", "A slope of under 1 eV in the volume is within the method's error, so even its sign is unsure.", "The remaining notes are on the crystal's structure and ground state.", "The crystal's relaxation moved far from the starting structure.", "The magnetic order is undecided, since the states that were compared may fill their orbitals differently.", "A distortion to a lower symmetry strains the crystal by up to 0.5% and shifts atoms by up to 0.04 Å, which is averaged out in the structure that is given.", "Without a U, the gap in r²SCAN of a compound with moments on an open d shell can be several times too narrow."]}, "run_times": {"this_property": ["Our DFT code, r²SCAN relaxation in a fixed cell, 9 runs (48 atoms, 40 k-points, spin-polarised): from 4.3 min (3 steps) to 10 min (6 steps) on 16 vCPUs (AMD EPYC), summing to 62 min.", "Our DFT code, r²SCAN single point, 3 runs (24 atoms, 80 k-points, spin-polarised): 55 to 69 s each on 16 vCPUs (AMD EPYC), summing to 3.1 min.", "Our DFT code, r²SCAN single point with band energies, 3 runs (24 atoms, 80 k-points, bands at 101 k-points, spin-polarised): 1.7 min each on 16 vCPUs (AMD EPYC), summing to 5.2 min.", "Together these used 19 vCPU-hours."]}}